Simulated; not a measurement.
{"formula": "C2H6O2", "space_group": "P2_12_12_1", "property": "point defect", "of": {"defect": "H vacancy", "site": ["H", "4a", 0.122, 0.1219, 0.3224]}, "method": {"name": "HSE06 supercell at one k-point, with the atoms held where r²SCAN+rVV10 left them after a search in PBEsol, and corrected for its size", "program": "VASP 6.6.1, with our DFT code for the band gap and the permittivities, and pydefect 0.10.1 for the correction"}, "notes": ["The remaining notes are on the crystal's structure and ground state.", "In a crystal of molecules, the gap in r²SCAN+rVV10 was typically 35 to 45% narrower than by G₀W₀ in our tests."], "caution": "Some of these results are doubtful; see the notes after them.", "values": {"host_band_gap_eV": 7.44, "stable_charges": [1, 0, -1], "transition_levels": [{"charges": "+1/0", "above_valence_band_eV": 3.49, "below_conduction_band_eV": 3.94}, {"charges": "0/-1", "above_valence_band_eV": 5.6, "below_conduction_band_eV": 1.84}]}, "structure": {"cell": {"a": 4.803, "b": 6.724, "c": 9.124}, "sites": [["C", "4a", 0.0257, -0.0099, 0.3712], ["C", "4a", 0.1009, 0.9786, 0.5315], ["H", "4a", 0.0122, 0.8437, 0.5798], ["H", "4a", 0.0934, 0.6014, 0.8026], ["H", "4a", 0.1069, 0.8591, 0.3144], ["H", "4a", 0.122, 0.1219, 0.3224], ["H", "4a", 0.1612, 0.3726, 0.6228], ["H", "4a", 0.1717, 0.0289, 0.0421], ["O", "4a", 0.0054, 0.649, 0.894], ["O", "4a", 0.2318, 0.5056, 0.6502]], "relaxed_in": "r²SCAN+rVV10", "starting_structure": "a measured one from the Crystallography Open Database"}, "ground_state": {"method": "r²SCAN+rVV10", "program": "our DFT code", "energy_above_hull_meV_per_atom": 157, "magnetic_order": "none"}, "notes_on_the_results": {"notes": ["Charges from +3 to −1 were calculated, in a supercell of 160 atoms whose images lie 11.3 Å apart. There, at one mean-value k-point, away from Γ, VASP relaxed ten defect structures with PBEsol, and then, with r²SCAN+rVV10, the best at each charge that the defect held. A relaxation stops, often at its first step in the second functional, once it is predicted to gain under 4 meV more in the first or 8 meV in the second, and that gain is counted. One that runs out of steps may have up to 50 meV left. The size correction (after Kumagai and Oba) uses a static permittivity of 2.9 to 3.4 by axis. Of two sites it is on the one that is lowest at a charge of +1, by 0.35 eV in PBEsol. Its other charges were started only there, and on another site its levels may differ. Of the six sites that H has, only three were calculated.", "VASP then ran HSE06 on three of the defect's structures and on the perfect cell, with the atoms held. Those are the states that were stable in r²SCAN or might become so, and the hybrid hasn't tested any other charge. The valence-band top is the perfect cell's highest level, moved by r²SCAN's step from its k-point to the true top, and the gap of 7.4 eV is HSE06's by our DFT code.", "As the Fermi level rises through the gap, the defect's charge goes from +1 to 0, then −1. (+1/0) lies 3.49 eV above the valence-band top and 3.94 eV below the conduction-band bottom. (0/−1) lies 5.60 eV above the valence-band top and 1.84 eV below the conduction-band bottom.", "Counting from the valence-band top, the study from r²SCAN+rVV10's energies, in the same gap, has (+1/0) at 3.31 eV; (0/−1) at 5.47 eV.", "At a charge of +1, its nearest C (at first 1.09 Å away) moves about 0.35 Å outwards, and 4 atoms have between them formed 2 H–O bonds of 0.99 to 1.04 Å. At a charge of 0, with one unpaired electron and 71% of the atoms' spin on one C, its nearest C (at first 1.09 Å away) moves about 0.05 Å outwards. At a charge of −1, its nearest C (at first 1.09 Å away) moves about 0.15 Å inwards.", "It didn't settle on every site, so a lower one may have been missed.", "HSE06 often makes so wide a gap too narrow, by a few tenths of an eV or, in the widest, by over 2 eV, so levels may lie further from one edge or both than is given, and one just inside the true gap may be missed.", "The remaining notes are on the crystal's structure and ground state.", "Its volume ends 8% smaller than in the measured structure from which it began. The calculation leaves out thermal and zero-point expansion."], "on_the_method": {"known_error": "This sort of defect wasn't checked systematically, but donors' levels deeper than 0.1 eV were 0.3 eV from measured ones on average, and anion vacancies' 0.5 eV."}}, "run_times": {"this_property": ["Our DFT code, r²SCAN single point (40 atoms, 36 k-points): 8 s on 4 vCPUs (Intel Xeon).", "Our DFT code, r²SCAN single point (40 atoms, 120 k-points): 8 s on 16 vCPUs (AMD EPYC).", "Our DFT code, r²SCAN single point with band energies, 2 runs (40 atoms): 10 s (90 k-points, bands at 4 k-points) and 13 s (36 k-points, bands at 69 k-points) on 16 vCPUs.", "Our DFT code, r²SCAN single point with band energies (40 atoms, 36 k-points, bands at 10 k-points): 17 s on 4 vCPUs (Intel Xeon).", "Our DFT code, HSE06 single point with band energies (40 atoms, 16 k-points, bands at 1 k-point): 62 s on 16 vCPUs (Intel Xeon).", "Our DFT code, r²SCAN DFPT Γ-point phonons, permittivity and Born charges with their ground state (40 atoms, 36 k-points, further k-points of its own for the field's response): 67 s on 16 vCPUs (Intel Xeon).", "pydefect, finite-size charge corrections, 10 runs: 2 to 4 s each on 4 vCPUs (Intel Xeon), summing to 25 s.", "Its runs, timed or not, include those on the perfect crystal, and the semilocal search for the defect's structures."]}}